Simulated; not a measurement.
{"formula": "Ca2Pt3As", "space_group": "R-3m", "property": "orbital make-up of the electronic states", "method": {"name": "r²SCAN, with Löwdin's projections of the states", "program": "our DFT code", "known_error": "In our tests on 61 crystals, our DFT code and VASP agreed within 0.05 eV on a centre and 1 point on a share nine times in ten, but another choice of orbitals often changes a share by 10 to 60% of itself, and typically moves a centre by 0.1 eV, or by 0.3 for an early metal's d and 0.7 for a metal's p."}, "notes": ["Our DFT code projects the states on free atoms' orbitals, made orthogonal by Löwdin's method, and our own script averages over energy, so counts and shares are approximate.", "A shell's centre is the mean energy of the middle 80% of its filled states, over all its element's atoms, and its marks are the means around their 10% and 90% points. Its count includes its share of the bonds, so a formally empty shell has one too.", "Energies are from the Fermi level, and states are counted down to −12 eV, or −17 for As 4s and As 4p. A shell may have gaps between its marks, so its centre is a mean and needn't be a level. Weight in a distant band can pull a mark far out, and the centre too.", "Densities of states are of both spins, and are converged to about 5%, except beside narrow peaks and in dips. Those at the Fermi level are averaged over about 0.1 eV, so beside a steep edge they take in its tail.", "The rest of the states lies in shells that aren't named, such as most elements' outer s, or in no orbital, as between the atoms. Most metals' empty p shells aren't projected on, so their neighbours' counts and shares take in part of that weight.", "The empty d shell of Ca is projected on for the shares, and not for the counts.", "The d shell of Ca is wide enough to take in part of the neighbours' states, so its weight at the Fermi level can be too high.", "These states are calculated without spin–orbit coupling, which would split Pt 5d."], "structure": {"cell": {"a": 5.547, "c": 12.56}, "sites": [["Ca", "6c", 0, 0, 0.3753], ["Pt", "9d", 0.5, 0, 0.5], ["As", "3a", 0, 0, 0]], "relaxed_in": "r²SCAN", "starting_structure": "a calculated one from the Alexandria database"}, "values": {"filled_shells": {"Pt 5d": {"electrons_per_atom": 9.1, "centre_eV": -3.47, "lower_mark_eV": -5.4, "upper_mark_eV": -1.6}, "As 4s": {"electrons_per_atom": 1.7, "centre_eV": -11.83, "lower_mark_eV": -12.9, "upper_mark_eV": -3.5}, "As 4p": {"electrons_per_atom": 3.8, "centre_eV": -4.66, "lower_mark_eV": -7.2, "upper_mark_eV": -1.0}}, "states_at_the_fermi_level_per_eV_per_atom": 0.36, "mean_states_per_eV_per_atom_in_ranges_from_the_fermi_level": {"−1.5 to 0 eV": 0.42, "−0.3 to 0 eV": 0.45, "0 to 0.3 eV": 0.34, "0 to 1.5 eV": 0.38}, "shares_at_the_fermi_level_percent": {"Pt 5d": 32, "Ca 3d": 20, "As 4p": 12, "As 4s": 4, "the rest": 31}, "states_at_the_fermi_level_per_eV_per_atom_of_its_element": {"Ca 3d": 0.22, "Pt 5d": 0.23, "As 4s": 0.096, "As 4p": 0.26}}, "ground_state": {"method": "r²SCAN", "program": "our DFT code", "energy_above_hull_meV_per_atom": 116, "magnetic_order": "none"}, "notes_on_the_results": {"notes": ["Within 1.5 eV of the Fermi level the density of states, per eV and atom and averaged over about 0.1 eV, is highest (0.51) at −0.35 eV. Within 1.5 eV of the Fermi level it is lowest (0.32) at +0.15 eV."]}, "run_times": {"this_property": ["Our DFT code, r²SCAN single point with density of states, 2 runs (6 atoms, 8×8×8 k-mesh, 15×15×15 k-mesh for the density of states): 8 to 20 s each on 16 vCPUs.", "Of these, the runs added for the analysis of the shells (methods run: r²SCAN) used 2.1 vCPU-minutes.", "Of these, the runs added for the analysis of the Fermi level (methods run: r²SCAN) used 5.3 vCPU-minutes.", "A calculation may also rest on runs that weren't added for it."]}}